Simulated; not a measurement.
{"formula": "CrP3O9", "space_group": "P-6c2", "property": "phonon spectrum", "method": {"name": "harmonic phonons by finite displacements in r²SCAN+U", "program": "Our DFT code for the forces and phonopy 4.13 for the dynamical matrices, with our own scripts for the force constants, their interpolation and the sums", "known_error": "In our tests of r²SCAN, 11 of 136 crystals with a measured structure had an imaginary mode, and in 7 crystals whose lowest mode was at 20i to 73i cm⁻¹, VASP's lay within 9 cm⁻¹ of it. Those tests had phonopy's usual interpolation, and not this one, which hasn't been tested against measurement. It's least sure for the softest sound waves, which it can make too stiff or too soft, above all in layers, chains or molecules."}, "notes": ["The force constants are from frozen waves at 6 distinct wavevectors, on a superlattice that is at least 13 Å across.", "Its magnetic state has less symmetry than its space group, as has any distortion that comes with it, which can split modes, and where it makes two kinds of one named point, the softer is listed.", "The LO–TO splitting is from Born charges and ε∞ found by perturbation theory in our DFT code with PBEsol+U, on the crystal as relaxed in PBEsol+U, with a U of 2.8 eV on Cr, so the longitudinal modes and the highest frequency are less sure than the rest.", "The zone's boundary is listed only where a wave doubles the cell.", "A negative frequency is an imaginary one.", "The remaining notes are on the crystal's structure and ground state.", "In our tests on oxides, the gap in r²SCAN with a U missed measured ones by 0.5 eV on average, and was about as often too wide as too narrow.", "r²SCAN+U can choose the wrong magnetic order, or give one to a crystal that really has none."], "caution": "Some of these results are doubtful; see the notes after them.", "values": {"has_imaginary_modes": true, "most_imaginary_frequency_cm-1": -40, "most_imaginary_at": "M", "highest_frequency_cm-1": 1362, "optical_frequencies_at_gamma_cm-1": [54, 54, 114, 125, 125, 142, 142, 158, 161, 185, 185, 200, 200, 216, 223, 237, 237, 277, 277, 304, 318, 318, 345, 351, 351, 364, 368, 378, 388, 388, 389, 404, 404, 406, 406, 429, 429, 479, 479, 500, 503, 505, 505, 515, 515, 550, 550, 576, 577, 613, 614, 665, 673, 768, 768, 774, 774, 952, 952, 1042, 1042, 1044, 1044, 1123, 1123, 1125, 1125, 1192, 1208, 1214, 1214, 1217, 1222, 1222, 1362], "frequencies_at_zone_boundary_cm-1": {"M": [-40, -33, 49, 53, 69, 102, 147, 152, 153, 156, 163, 168, 177, 178, 187, 197, 197, 221, 253, 258, 270, 285, 296, 297, 309, 314, 328, 342, 356, 372, 378, 385, 390, 396, 400, 400, 412, 420, 430, 453, 481, 493, 496, 516, 521, 530, 535, 536, 537, 554, 564, 589, 612, 613, 661, 665, 764, 764, 778, 793, 951, 951, 1045, 1047, 1053, 1118, 1119, 1124, 1125, 1196, 1198, 1205, 1217, 1217, 1219, 1222, 1229, 1339], "L": [43, 43, 101, 101, 105, 106, 134, 134, 144, 144, 150, 150, 182, 182, 185, 185, 197, 197, 250, 250, 279, 279, 306, 306, 317, 317, 337, 337, 373, 373, 382, 382, 384, 384, 396, 396, 420, 420, 435, 435, 483, 483, 500, 500, 526, 526, 544, 544, 549, 549, 577, 577, 612, 612, 663, 663, 764, 764, 785, 785, 951, 951, 1046, 1046, 1085, 1085, 1124, 1124, 1126, 1126, 1198, 1198, 1220, 1220, 1226, 1226, 1310, 1310], "A": [68, 68, 68, 68, 113, 113, 119, 119, 119, 119, 141, 141, 188, 188, 188, 188, 213, 213, 264, 264, 264, 264, 334, 334, 334, 334, 340, 340, 364, 364, 389, 389, 390, 390, 412, 412, 424, 424, 424, 424, 486, 486, 486, 486, 501, 501, 538, 538, 538, 538, 576, 576, 614, 614, 669, 669, 771, 771, 771, 771, 952, 952, 1043, 1043, 1043, 1043, 1124, 1124, 1124, 1124, 1204, 1204, 1218, 1218, 1218, 1218, 1356, 1356]}, "dispersion_cm-1": {"(ζ, 0, 0)": {"ζ = 0": [0, 0, 0, 54, 54, 113, 125, 125, 142, 143, 158, 161, 185, 185, 200, 200, 216, 223, 237, 237, 277, 279, 304, 318, 319, 345, 351, 355, 364, 368, 378, 388, 388, 389, 404, 404, 406, 407, 429, 442, 479, 500, 503, 505, 505, 515, 515, 516, 550, 550, 576, 577, 613, 614, 665, 673, 768, 768, 774, 796, 951, 951, 1042, 1042, 1044, 1112, 1123, 1125, 1125, 1192, 1200, 1208, 1214, 1214, 1217, 1222, 1222, 1362], "ζ = 1/4*": [-22, 53, 54, 56, 87, 92, 109, 132, 147, 151, 153, 168, 172, 178, 198, 199, 208, 218, 248, 266, 272, 278, 303, 310, 316, 326, 335, 350, 355, 361, 382, 390, 391, 395, 401, 402, 408, 412, 434, 446, 487, 490, 501, 506, 515, 521, 526, 528, 541, 552, 571, 584, 612, 613, 663, 664, 767, 768, 774, 795, 951, 952, 1043, 1045, 1050, 1115, 1121, 1123, 1124, 1194, 1199, 1208, 1215, 1217, 1217, 1222, 1225, 1351], "ζ = 1/2": [-40, -33, 49, 53, 69, 102, 147, 152, 153, 156, 163, 168, 177, 178, 187, 197, 197, 221, 253, 258, 270, 285, 296, 297, 309, 314, 328, 342, 356, 372, 378, 385, 390, 396, 400, 400, 412, 420, 430, 453, 481, 493, 496, 516, 521, 530, 535, 536, 537, 554, 564, 589, 612, 613, 661, 665, 764, 764, 778, 793, 951, 951, 1045, 1047, 1053, 1118, 1119, 1124, 1125, 1196, 1198, 1205, 1217, 1217, 1219, 1222, 1229, 1339]}, "(ζ, ζ, 0)": {"ζ = 0": [0, 0, 0, 54, 54, 113, 125, 125, 142, 143, 158, 161, 185, 185, 200, 200, 216, 223, 237, 237, 277, 279, 304, 318, 319, 345, 351, 355, 364, 368, 378, 388, 388, 389, 404, 404, 406, 407, 429, 442, 479, 500, 503, 505, 505, 515, 515, 516, 550, 550, 576, 577, 613, 614, 665, 673, 768, 768, 774, 796, 951, 951, 1042, 1042, 1044, 1112, 1123, 1125, 1125, 1192, 1200, 1208, 1214, 1214, 1217, 1222, 1222, 1362], "ζ = 1/3*": [-33, 23, 57, 66, 66, 124, 138, 147, 151, 154, 159, 160, 173, 177, 186, 200, 203, 219, 230, 262, 290, 293, 295, 304, 304, 306, 324, 345, 351, 368, 370, 389, 390, 393, 396, 404, 417, 432, 439, 440, 483, 494, 508, 511, 517, 528, 530, 536, 547, 551, 561, 589, 611, 613, 660, 670, 759, 765, 779, 791, 949, 954, 1040, 1054, 1064, 1106, 1116, 1126, 1130, 1191, 1205, 1206, 1209, 1218, 1218, 1222, 1230, 1336], "ζ = 11/24*": [-42, -22, 48, 52, 77, 101, 146, 148, 153, 156, 165, 166, 177, 179, 189, 192, 200, 220, 251, 255, 277, 286, 296, 296, 309, 314, 327, 343, 355, 371, 376, 386, 390, 396, 400, 401, 409, 424, 431, 451, 482, 493, 497, 515, 521, 530, 532, 537, 538, 554, 563, 589, 612, 613, 661, 666, 762, 764, 778, 793, 950, 952, 1043, 1051, 1053, 1116, 1119, 1124, 1127, 1195, 1199, 1206, 1216, 1217, 1219, 1222, 1229, 1339], "ζ = 1/2": [-40, -33, 49, 53, 69, 102, 147, 152, 153, 156, 163, 168, 177, 178, 187, 197, 197, 221, 253, 258, 270, 285, 296, 297, 309, 314, 328, 342, 356, 372, 378, 385, 390, 396, 400, 400, 412, 420, 430, 453, 481, 493, 496, 516, 521, 530, 535, 536, 537, 554, 564, 589, 612, 613, 661, 665, 764, 764, 778, 793, 951, 951, 1045, 1047, 1053, 1118, 1119, 1124, 1125, 1196, 1198, 1205, 1217, 1217, 1219, 1222, 1229, 1339]}, "(0, 0, ζ)": {"ζ = 0": [0, 0, 0, 54, 54, 114, 125, 125, 142, 142, 158, 161, 185, 185, 200, 200, 216, 223, 237, 237, 277, 277, 318, 318, 325, 345, 351, 351, 368, 378, 388, 388, 389, 404, 404, 406, 406, 417, 429, 429, 479, 479, 500, 503, 505, 505, 515, 515, 550, 550, 577, 577, 613, 614, 665, 673, 768, 768, 774, 774, 951, 951, 1042, 1042, 1044, 1044, 1123, 1123, 1125, 1125, 1192, 1214, 1214, 1217, 1222, 1222, 1342, 1362], "ζ = 1/4*": [28, 28, 61, 74, 74, 121, 121, 122, 130, 130, 146, 157, 185, 185, 196, 196, 213, 219, 247, 247, 274, 274, 323, 323, 330, 346, 346, 348, 360, 373, 388, 388, 395, 395, 399, 416, 416, 417, 428, 428, 480, 480, 495, 495, 500, 502, 526, 526, 547, 547, 576, 576, 613, 614, 666, 672, 769, 769, 773, 773, 951, 952, 1042, 1042, 1044, 1044, 1123, 1123, 1125, 1125, 1196, 1213, 1215, 1215, 1221, 1221, 1347, 1361], "ζ = 1/2": [68, 68, 68, 68, 113, 113, 119, 119, 119, 119, 141, 141, 188, 188, 188, 188, 213, 213, 264, 264, 264, 264, 334, 334, 334, 334, 340, 340, 364, 364, 389, 389, 390, 390, 412, 412, 424, 424, 424, 424, 486, 486, 486, 486, 501, 501, 538, 538, 538, 538, 576, 576, 614, 614, 669, 669, 771, 771, 771, 771, 952, 952, 1043, 1043, 1043, 1043, 1124, 1124, 1124, 1124, 1204, 1204, 1218, 1218, 1218, 1218, 1356, 1356]}}, "density_of_states": {"bin_width_cm-1": 100, "percent_of_modes": [6, 15, 8, 16, 10, 11, 5, 5, 0, 3, 4, 8, 7, 2], "percent_imaginary": 0.4}, "mean_frequency_cm-1": null, "zero_point_energy_meV_per_atom": null, "vibrational_entropy_J_per_K_mol_atoms": null, "isochoric_heat_capacity_J_per_K_mol_atoms": null}, "structure": {"cell": {"a": 6.527, "c": 9.551}, "sites": [["Cr", "2a", 0, 0, 0], ["P", "6k", 0.1097, 0.3793, 0.25], ["O", "6k", 0.0902, 0.6118, 0.25], ["O", "12l", 0.0046, 0.2512, 0.1168]], "relaxed_in": "r²SCAN+U (U = 1 eV on Cr)", "starting_structure": "a calculated one from the Materials Project"}, "ground_state": {"method": "r²SCAN+U", "program": "our DFT code", "energy_above_hull_meV_per_atom": 19, "magnetic_order": "antiferromagnetic"}, "notes_on_the_results": {"notes": ["For the interpolation, each force constant, apart from the dipoles' part, which is summed by Ewald's method, is shared among its pair's periodic images, with weights that fall as the seventh power of their distance, and the shares are then adjusted to meet Born and Huang's conditions of rotational invariance and zero stress. That leaves the modes at the superlattice's own wavevectors as they were calculated.", "There are imaginary modes at 2 of the 6 wavevectors that were calculated. The lowest calculated mode is 40i cm⁻¹ at M. It has 91% of its kinetic energy on O. O moves furthest. So the crystal would distort at 0 K, unless zero-point motion prevents it. Heat can make such a structure stable, which harmonic phonons can't show.", "The optical frequencies at Γ are without the shift of the longitudinal modes, which takes none above the highest.", "The sums over the modes don't count as values, since they need every mode to be real. With every imaginary mode, which is 0.4% of all, taken as a real one of the same size, the sums over the zone give a mean frequency of 548 cm⁻¹, a zero-point energy of 102.0 meV per atom, and at 298 K an entropy of 14.9 and a heat capacity of 15.2 J/(K·mol of atoms). The lowest gap in the spectrum runs from 223 to 230 cm⁻¹.", "The forces are those of its calculated antiferromagnetic order at 0 K.", "The dispersion's lines are in the reciprocal axes of the conventional cell, and run from Γ up to the wave that doubles the primitive cell. A point with * is interpolated, which is least sure for the lowest branches, and can make a real mode imaginary, or an imaginary one real. At ζ = 0 the longitudinal modes have their shift for that direction. A mode with * that lies below the lowest calculated one may be the interpolation's own error. The moments make some equivalent directions unlike. Each line is only one of those, and its indices don't say which.", "The remaining notes are on the crystal's structure and ground state.", "The crystal lies 19 meV per atom above another structure of this formula, a measured one (COD 2106239) in space group P2_1/c."]}, "run_times": {"this_property": ["Our DFT code, r²SCAN+U single point, 194 runs (spin-polarised): from 9 s (52 atoms, 16 k-points) to 2.0 min (104 atoms, 8 k-points) on 16 vCPUs, summing to 2.5 h.", "Our DFT code, PBEsol+U single point (52 atoms, 12 k-points, spin-polarised): 31 s on 4 vCPUs (Intel Xeon).", "Our DFT code, PBEsol+U single point (52 atoms, 60 k-points, spin-polarised): 36 s on 16 vCPUs (Intel Xeon).", "Our DFT code, PBEsol+U relaxation (52 atoms, 12 k-points, spin-polarised, 6 steps): 11 s on 16 vCPUs (AMD EPYC).", "Our DFT code, PBEsol+U single point with band energies, 3 runs (52 atoms, 60 k-points, spin-polarised): from 17 s (bands at 7 k-points) to 1.7 min (bands at 55 k-points) on 16 vCPUs, summing to 2.6 min.", "Our DFT code, PBEsol+U DFPT permittivity and Born charges with their ground state (52 atoms, 12 k-points, further k-points of its own for the field's response, spin-polarised): 68 s on 16 vCPUs (Intel Xeon).", "phonopy, phonon spectrum and thermal properties from given force constants (26 atoms): 10 s on 4 vCPUs (AMD EPYC).", "phonopy, phonon spectrum and thermal properties from given force constants (26 atoms): 45 s on 1 vCPU (Intel Xeon).", "phonopy, phonon density of states from given force constants (26 atoms): 12 s on 1 vCPU (Intel Xeon).", "phonopy, phonon dispersion from given force constants (26 atoms): 1 s on 1 vCPU (Intel Xeon).", "Together these used 41 vCPU-hours."]}}